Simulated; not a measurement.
{"material": "amorphous SiO₂/largely crystalline HfO₂ with an oxide layer of 75% Zr and 25% Ge", "family": "dipole layers between amorphous silica and largely crystalline hafnia", "design": {"dopant": "Zr", "codopant": "Ge", "share": 25}, "added_cations_1e14_per_cm2": {"Ge": 1.81, "Zr": 5.44}, "method": "Learned potentials made this structure. NEP89 quenched the two films, and PET-MAD relaxed them, and then, with every mass set to 25 u, melted the middle of the stack at 5000 K, held it at 3200 K for 4.5 ps, cooled it to 1400 K in 9 ps and then to 100 K, and relaxed it. r²SCAN at 500 eV (PAW, Γ point, dipole correction) then relaxed it for up to 12 steps, towards 0.12 eV/Å. Atoms tagged 0 stayed where the potentials put them, and those tagged 2 moved as one body. The undoped stacks' and crystalline oxides' values were calculated beforehand in the DFT code, with the same PAW files. A threshold shift is the vacuum step of a blank, which is the same stack with a layer of HfO₂, less this stack's.", "check_against_measurements": "This method missed its check: for six elements, differences between mean shifts were 0.32 V off, where 0.25 was allowed and predicting no change gives 0.44. That supports a large change's direction, and not its size. The other quantities are unchecked. No measured shift was compared for Ge. No measured shift was compared for Zr.", "limits": "There is no silicon channel, gate metal or fixed charge, and the layer was put at the interface by hand. The potentials have no explicit long-range electrostatics. PET-MAD's energies favour large dipoles more than r²SCAN's do, so it probably exaggerates differences between layers. The slab's free faces can set its gap. The melt's height is fixed by an assumed volume for each oxide, which the added thickness mostly repeats.", "note": "This is one small glass. Its step scatters from glass to glass by 0.6 to 1.2 V, depending on the layer, so only the mean of many is a prediction. A state's shares are as the DFT code divides it among the atoms, and another division would give other shares.", "zero_of_the_shifts": "The blank only adds HfO₂ to HfO₂, which should shift nothing, yet its vacuum step lies 0.26 ± 0.05 V from that of the stack with no layer, for an unknown cause. So the zero of these shifts is unsure by about that much, and those from the blank were mostly more negative than the measured ones. This layer's mean shift is negative from the blank and positive from the stack with no layer, so the calculation doesn't show which way it moves a threshold.", "threshold_shift_of_all_cells_V": {"mean": -0.097, "standard_error": 0.07, "cells": 127, "mean_from_the_stack_with_no_layer": 0.168}, "r2SCAN": {"vacuum_step_hafnia_less_silica_eV": -2.363, "slab_gap_eV": 3.785, "highest_filled_state_shares": {"O": 0.95, "Si": 0.04, "Hf": 0.0, "Zr": 0.01, "Ge": 0.0}, "lowest_empty_state_shares": {"O": 0.39, "Si": 0.0, "Hf": 0.61, "Zr": 0.0, "Ge": 0.0}, "threshold_shift_V": 1.413, "largest_force_left_eV_per_angstrom": 0.104, "dopants": {"Ge": {"effective_coordination_number": 3.96, "oxygen_bond_angstrom": 1.772, "share_of_its_oxygens_on_Si": 0.25, "share_of_its_oxygens_on_Hf": 0.5}, "Zr": {"effective_coordination_number": 4.85, "oxygen_bond_angstrom": 2.068, "share_of_its_oxygens_on_Si": 0.5, "share_of_its_oxygens_on_Hf": 0.46}}, "Si_O_Si_bridges": 41, "oxygens_on_one_Si": 15, "O_O_bonds": 0}, "structure_from_the_learned_potentials": {"cell_angstrom": [10.5, 10.5, 29.0], "elements": "O O O O Si O O Si O O O Si O O Si O O Si O O O O O O O O O O Si O Si O Si O O Si O Si O O O O Si O Si O O Si O O Si Si Si O O Si O O O O O Si Si O Si Si O Si Si Si O O O O O O O O O O Hf Hf Hf Hf Hf O Hf O O Hf Hf O O O O O O O O Hf O O O Hf Hf O Hf O O Hf Hf O Hf O O Hf O O O O O O Hf O O Hf Hf Hf O O Hf Hf Hf O Hf O O O O O O O O O O O O Zr O O Zr O Zr Ge Zr O O O O O O Zr Zr O Ge O O O", "tags": "010000101011000010001100101101100111011101101010101010001111111000110110212121212221211122121222221122121221111222212111122112112111222211111221111111111111111111111111", "positions_angstrom": [[1.927, 1.31, 7.687], [7.743, 9.066, 10.094], [3.949, 4.829, 5.916], [0.362, 1.265, 5.566], [1.901, 1.433, 6.054], [4.692, 8.739, 5.432], [10.215, 6.934, 13.907], [2.369, 4.428, 6.046], [10.041, 3.39, 11.769], [0.579, 6.617, 7.49], [10.016, 9.396, 12.093], [8.884, 6.013, 13.596], [9.398, 4.539, 7.267], [5.057, 4.369, 8.116], [8.849, 8.543, 6.112], [2.846, 0.21, 5.54], [8.004, 6.552, 9.58], [0.757, 1.27, 8.803], [10.086, 7.746, 5.39], [2.122, 8.178, 5.911], [9.226, 4.488, 14.038], [8.483, 5.835, 12.042], [7.41, 8.107, 5.479], [7.438, 3.297, 8.492], [5.355, 2.324, 9.666], [5.612, 6.641, 6.725], [5.018, 8.032, 9.698], [1.922, 8.818, 11.298], [5.364, 5.053, 6.686], [3.919, 4.747, 13.5], [3.286, 3.555, 12.571], [6.166, 9.104, 7.55], [8.04, 3.655, 7.015], [2.086, 4.095, 11.569], [0.251, 4.946, 9.643], [8.684, 8.001, 9.282], [9.86, 1.13, 7.999], [10.38, 1.917, 15.707], [4.474, 2.78, 11.822], [0.966, 2.516, 9.767], [2.357, 2.89, 5.492], [10.036, 2.056, 14.114], [6.737, 1.376, 13.319], [6.804, 4.389, 6.204], [0.721, 3.783, 10.718], [1.598, 4.3, 7.501], [3.4, 0.585, 11.317], [5.981, 8.136, 6.242], [6.015, 0.716, 11.959], [1.528, 5.65, 5.291], [4.815, 1.4, 10.906], [9.491, 1.085, 6.412], [6.053, 3.702, 9.241], [8.904, 10.156, 5.96], [3.611, 9.394, 7.738], [0.962, 7.053, 5.972], [9.944, 3.242, 16.502], [10.195, 8.067, 9.882], [7.719, 2.616, 12.87], [0.71, 10.5, 9.809], [1.747, 10.295, 13.406], [9.254, 3.12, 13.158], [2.765, 9.898, 12.198], [8.875, 8.168, 7.686], [4.966, 9.235, 8.629], [0.256, 5.11, 8.005], [6.444, 4.698, 10.483], [7.28, 6.014, 10.947], [3.306, 9.262, 6.138], [0.422, 9.215, 10.737], [5.205, 10.433, 9.756], [8.444, 2.309, 6.192], [2.577, 6.577, 23.647], [2.577, 0.485, 20.002], [2.573, 1.328, 23.65], [2.5, 8.158, 19.909], [6.075, 9.018, 23.706], [9.347, 2.632, 19.342], [4.322, 1.368, 21.696], [4.214, 8.15, 18.03], [9.576, 5.206, 22.175], [4.326, 2.621, 23.28], [0.826, 7.87, 23.277], [9.774, 4.252, 18.165], [7.824, 7.87, 23.277], [4.51, 7.286, 15.119], [0.831, 6.916, 19.574], [9.548, 0.218, 20.056], [7.824, 1.37, 21.695], [0.826, 2.62, 23.278], [0.633, 1.475, 19.616], [2.576, 9.018, 23.709], [0.881, 0.085, 18.147], [0.827, 4.092, 21.889], [0.821, 1.369, 21.694], [2.576, 3.769, 23.707], [9.574, 6.574, 23.648], [7.823, 6.62, 21.693], [9.496, 7.941, 19.128], [2.673, 9.476, 18.394], [6.074, 6.577, 23.647], [9.576, 3.766, 23.701], [1.188, 8.081, 17.679], [2.578, 10.456, 22.18], [9.778, 9.465, 17.695], [6.075, 1.328, 23.65], [6.075, 5.206, 22.176], [7.67, 6.622, 14.523], [9.68, 5.535, 20.034], [7.803, 6.644, 19.501], [4.519, 1.468, 19.671], [7.825, 9.343, 21.89], [6.075, 10.457, 22.18], [9.576, 9.014, 23.701], [6.076, 3.768, 23.704], [7.762, 1.367, 19.467], [4.323, 6.618, 21.69], [6.165, 7.892, 19.76], [3.44, 10.074, 15.686], [6.234, 2.677, 19.901], [5.962, 5.397, 19.99], [4.325, 4.091, 21.89], [4.325, 7.868, 23.277], [4.016, 9.1, 12.972], [6.877, 2.191, 17.545], [7.826, 2.621, 23.278], [5.962, 9.232, 18.187], [5.944, 4.005, 18.301], [4.325, 9.341, 21.891], [2.587, 5.528, 19.89], [2.643, 4.386, 17.891], [4.335, 6.778, 19.559], [9.577, 10.456, 22.178], [0.829, 9.342, 21.891], [2.576, 5.206, 22.177], [7.825, 4.093, 21.888], [6.104, 0.09, 19.994], [3.731, 3.388, 16.267], [7.819, 4.874, 18.396], [9.97, 8.677, 15.857], [7.881, 10.243, 18.083], [9.576, 1.324, 23.65], [0.824, 6.617, 21.693], [1.223, 3.144, 18.674], [6.29, 4.974, 16.227], [4.407, 5.487, 17.924], [1.442, 1.593, 15.933], [7.231, 0.749, 16.016], [2.688, 2.464, 13.623], [7.225, 7.386, 17.521], [0.209, 9.036, 13.903], [4.002, 3.142, 18.821], [4.316, 5.324, 15.338], [7.591, 6.208, 16.238], [3.31, 1.651, 15.246], [6.174, 9.697, 16.262], [7.696, 0.292, 14.047], [4.352, 0.176, 18.148], [9.33, 5.895, 16.577], [9.404, 0.714, 16.293], [5.7, 1.702, 14.578], [6.07, 8.967, 11.139], [0.692, 6.779, 16.094], [0.847, 5.601, 17.99], [3.55, 8.654, 14.687], [6.374, 7.119, 11.713], [1.86, 8.005, 14.735], [2.365, 5.568, 16.059]]}, "structure_after_r2SCAN": {"cell_angstrom": [10.5, 10.5, 29.0], "elements": "O O O O Si O O Si O O O Si O O Si O O Si O O O O O O O O O O Si O Si O Si O O Si O Si O O O O Si O Si O O Si O O Si Si Si O O Si O O O O O Si Si O Si Si O Si Si Si O O O O O O O O O O Hf Hf Hf Hf Hf O Hf O O Hf Hf O O O O O O O O Hf O O O Hf Hf O Hf O O Hf Hf O Hf O O Hf O O O O O O Hf O O Hf Hf Hf O O Hf Hf Hf O Hf O O O O O O O O O O O O Zr O O Zr O Zr Ge Zr O O O O O O Zr Zr O Ge O O O", "tags": "010000101011000010001100101101100111011101101010101010001111111000110110212121212221211122121222221122121221111222212111122112112111222211111221111111111111111111111111", "positions_angstrom": [[1.927, 1.31, 7.687], [7.719, 9.043, 10.085], [3.949, 4.829, 5.916], [0.362, 1.265, 5.566], [1.901, 1.433, 6.054], [4.692, 8.739, 5.432], [10.319, 6.78, 13.671], [2.369, 4.428, 6.046], [9.962, 3.352, 11.62], [0.579, 6.617, 7.49], [9.966, 9.458, 12.023], [8.942, 5.937, 13.389], [9.398, 4.539, 7.267], [5.057, 4.369, 8.116], [8.849, 8.543, 6.112], [2.846, 0.21, 5.54], [7.921, 6.536, 9.478], [0.757, 1.27, 8.803], [10.086, 7.746, 5.39], [2.122, 8.178, 5.911], [9.192, 4.415, 13.894], [8.528, 5.779, 11.851], [7.41, 8.107, 5.479], [7.438, 3.297, 8.492], [5.355, 2.266, 9.533], [5.612, 6.641, 6.725], [4.99, 8.031, 9.703], [1.831, 8.761, 11.362], [5.364, 5.053, 6.686], [3.996, 4.681, 13.304], [3.277, 3.507, 12.429], [6.166, 9.104, 7.55], [8.04, 3.655, 7.015], [2.028, 4.108, 11.548], [0.238, 4.96, 9.63], [8.642, 7.979, 9.259], [9.86, 1.13, 7.999], [10.433, 1.795, 15.449], [4.403, 2.719, 11.621], [1.003, 2.507, 9.755], [2.357, 2.89, 5.492], [10.047, 1.968, 13.876], [6.703, 1.325, 13.154], [6.804, 4.389, 6.204], [0.697, 3.782, 10.666], [1.598, 4.3, 7.501], [3.364, 0.507, 11.186], [5.981, 8.136, 6.242], [5.965, 0.681, 11.835], [1.528, 5.65, 5.291], [4.788, 1.331, 10.745], [9.491, 1.085, 6.412], [6.04, 3.672, 9.21], [8.904, 10.156, 5.96], [3.611, 9.394, 7.738], [0.962, 7.053, 5.972], [9.951, 3.1, 16.246], [10.151, 8.025, 9.884], [7.659, 2.591, 12.759], [0.744, 10.465, 9.772], [1.826, 10.291, 13.394], [9.21, 3.055, 13.006], [2.769, 9.872, 12.133], [8.875, 8.168, 7.686], [4.966, 9.235, 8.629], [0.256, 5.11, 8.005], [6.403, 4.65, 10.471], [7.247, 5.977, 10.858], [3.306, 9.262, 6.138], [0.378, 9.204, 10.686], [5.212, 10.423, 9.714], [8.444, 2.309, 6.192], [2.676, 6.426, 23.306], [2.681, 0.333, 19.65], [2.672, 1.177, 23.309], [2.612, 8.004, 19.516], [6.174, 8.866, 23.365], [9.447, 2.47, 19.052], [4.421, 1.216, 21.355], [4.339, 8.009, 17.702], [9.675, 5.055, 21.834], [4.424, 2.469, 22.939], [0.925, 7.718, 22.936], [9.854, 4.112, 17.901], [7.923, 7.719, 22.936], [4.618, 7.172, 14.918], [0.942, 6.789, 19.233], [9.648, 0.048, 19.706], [7.923, 1.219, 21.354], [0.924, 2.468, 22.937], [0.737, 1.306, 19.282], [2.675, 8.866, 23.368], [0.978, -0.068, 17.813], [0.926, 3.94, 21.548], [0.92, 1.217, 21.353], [2.675, 3.618, 23.366], [9.673, 6.423, 23.307], [7.921, 6.468, 21.352], [9.59, 7.792, 18.835], [2.795, 9.356, 17.951], [6.172, 6.425, 23.306], [9.674, 3.614, 23.36], [1.257, 7.924, 17.343], [2.677, 10.305, 21.84], [9.876, 9.312, 17.404], [6.174, 1.176, 23.309], [6.174, 5.055, 21.836], [7.757, 6.611, 14.301], [9.781, 5.389, 19.718], [7.894, 6.503, 19.191], [4.614, 1.329, 19.345], [7.924, 9.192, 21.549], [6.174, 10.305, 21.839], [9.675, 8.863, 23.36], [6.175, 3.617, 23.363], [7.859, 1.224, 19.143], [4.422, 6.466, 21.35], [6.252, 7.744, 19.47], [3.319, 9.829, 15.69], [6.335, 2.53, 19.588], [6.04, 5.25, 19.668], [4.424, 3.939, 21.549], [4.424, 7.717, 22.936], [4.055, 9.098, 12.89], [6.97, 2.04, 17.254], [7.925, 2.469, 22.937], [6.065, 9.078, 17.887], [6.03, 3.856, 17.997], [4.424, 9.19, 21.55], [2.686, 5.371, 19.57], [2.722, 4.234, 17.62], [4.423, 6.645, 19.224], [9.676, 10.304, 21.837], [0.928, 9.191, 21.55], [2.675, 5.054, 21.836], [7.924, 3.941, 21.548], [6.207, -0.055, 19.676], [3.853, 3.224, 16.039], [7.899, 4.725, 18.119], [10.033, 8.524, 15.573], [7.967, 10.093, 17.752], [9.674, 1.172, 23.309], [0.923, 6.466, 21.352], [1.305, 2.992, 18.378], [6.417, 4.83, 15.938], [4.497, 5.357, 17.582], [1.496, 1.539, 15.722], [7.314, 0.578, 15.763], [2.731, 2.404, 13.491], [7.311, 7.26, 17.246], [0.305, 8.916, 13.707], [4.093, 3.031, 18.57], [4.426, 5.21, 15.129], [7.685, 6.084, 15.971], [3.369, 1.511, 15.056], [6.214, 9.541, 15.951], [7.688, 0.214, 13.792], [4.485, 0.065, 17.82], [9.409, 5.77, 16.338], [9.505, 0.55, 16.0], [5.663, 1.563, 14.419], [6.059, 8.926, 11.142], [0.781, 6.588, 15.779], [0.938, 5.446, 17.687], [3.6, 8.51, 14.56], [6.386, 7.075, 11.684], [1.956, 7.807, 14.452], [2.453, 5.391, 15.782]]}, "run_times": ["melt and quench of 2 cells with the learned potential PET-MAD, 64 runs (168 atoms): 2,061 to 4,903 s each on 4 vCPUs (AMD EPYC, Intel Xeon).", "r²SCAN relaxation, 128 runs (168 atoms): 101 to 600 s each on 16 vCPUs (AMD EPYC, Intel Xeon).", "HSE06 single point, 4 runs (168 atoms): 434 to 776 s each on 16 vCPUs (AMD EPYC, Intel Xeon)."]}